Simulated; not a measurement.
{"formula": "TcO2F", "space_group": "Imma", "property": "optical response and colour of a metal", "method": {"name": "r²SCAN", "program": "dft", "known_error": "In our tests on 21 metals, its reflectance near 633 nm missed the measured one by 4 percentage points in the median, but by 19 to 28 in copper, TiN and AuAl₂, and in an earlier test by 38 in VN."}, "notes": ["The spectrum is that of independent particles, without local fields or spin–orbit coupling. The free electrons' damping isn't calculated, but taken as 0.1 eV. The transitions between bands are smeared by 0.1 eV, and their lifetimes, which would smooth peaks and dips, are left out.", "A reflectance is a flat surface's at normal incidence, and the colour is that of its mirror reflection in daylight. They and ε are means over polarisations. The film is free-standing and has that mean ε, and the sunlight is AM1.5G. The sphere is far smaller than the wavelength, and a value for a range is a mean over photon energy. The dip is the lowest clear local minimum from 390 to 750 nm, and its place is only rough.", "Correlation, which makes the electrons of a narrow d band heavier, is left out, so the real plasma energies are probably lower.", "The lowest plasmon is taken as the first energy at which ε₁ rises through zero with an ε₂ under 2, or under 5 if that zero is sharp. The strongest peak of energy loss can lie far higher."], "values": {"unscreened_plasma_energy_of_free_electrons_eV": 4.9, "least_unscreened_plasma_energy_over_polarisations_eV": 3.34, "polarisation_of_plasmon_and_onset": "along b", "lowest_plasmon_eV": 2.65, "interband_onset_eV": null, "width_of_clear_window_above_plasmon_eV": 0.19, "reflectance_percent": {"450 nm": 17, "550 nm": 63, "633 nm": 64, "650 nm": 64}, "permittivity_at_633_nm": {"ε1": -3.9, "ε2": 3.1}, "dip_in_reflectance": {"wavelength_nm": 430, "reflectance_percent": 11}, "interband_ε2": {"0.5 eV": 6.1, "0.75 eV": 2.0, "1 eV": 5.0, "1.25 eV": 7.9, "1.5 eV": 5.2, "2 eV": 2.8, "3 eV": 2.4, "5 eV": 3.5}, "plasmonic_quality_−ε1/ε2_at_633_nm": 1.2, "colour_CIELAB": {"L*": 82, "a*": -13, "b*": 45, "C*": 47}, "sunlight_absorbed_by_an_opaque_piece_percent": 39, "daylight_through_a_10_nm_film_percent": 72, "width_of_hyperbolic_range_eV": 0.2, "absorption_of_a_small_sphere_in_water_um2_per_um3": {"400 to 700 nm": 48, "700 to 1350 nm": 9.5}, "mean_interband_ε2_from_800_to_2500_nm": 5.0}, "structure": {"cell": {"a": 5.46, "b": 7.385, "c": 5.459}, "sites": [["Tc", "4e", 0, 0.25, 0.0317], ["O", "4a", 0, 0, 0], ["O", "4c", 0.25, 0.25, 0.25], ["F", "4d", 0.25, 0.25, 0.75]], "relaxed_in": "r²SCAN", "starting_structure": "a calculated one from the Alexandria database"}, "ground_state": {"method": "r²SCAN", "program": "dft", "energy_above_hull_meV_per_atom": 0, "magnetic_order": "none"}, "notes_on_the_results": {"notes": ["The free electrons' plasma energy is 4.90 eV (5.3 along a, 5.7 along b and 3.3 along c). The plasmon is given for light polarised along b, where the crystal conducts best. With the transitions between bands, the lowest plasmon lies at 2.65 eV, where that polarisation's ε₁ rises through zero and ε₂, with the free electrons' part, is 0.70. By axis, the lowest plasmons are: 2.80 eV along a, 2.65 eV along b and none under 8 eV (a zero at 1.38 eV is too damped) along c.", "Up to 8 eV, the mean ε₂ of the transitions between bands has local peaks of 8.0 at 1.2 eV, 3.6 at 3.2 eV, 4.9 at 4.1 eV and 3.9 at 5.1 eV. For light polarised along b, the ε₂ of the transitions between bands is already over 1 at 0.3 eV, the lowest energy that is looked at, so no onset is given. But it falls under 1 higher up. Counting only energies below 5 eV, it stays there longest from 2.34 eV, and that stretch ends at 2.84 eV. It stays under 1 from the plasmon up to 2.84 eV, which is a clear window of 0.19 eV.", "At 633 nm, by axis, ε is −5.7 + 1.3i along a, −8.1 + 2.8i along b and 2.2 + 5.3i along c. Depending on the polarisation, it reflects 85% along a, 82% along b and 26% along c, a contrast of 59 points.", "Between 0.5 and 5 eV, a small sphere of it in water absorbs with its most prominent peak at 2.28 eV, where its cross-section for each volume is 135 μm² per μm³ and ε is −3.1 + 0.89i for the polarisation that absorbs most. The sphere's plasmon needs ε₁ near −3.5 and a small ε₂.", "From 4.42 eV to 4.62 eV the crystal is hyperbolic: ε₁ is negative for one polarisation and positive for another, and in both larger in size than ε₂. The loss matters least at 4.56 eV, where ε is 3.3 + 1.2i along a, −2.7 + 2.3i along b and 4.7 + 2.5i along c. Its lower end is set by the negative ε₁, and just beyond it ε is −4.2 + 4.2i along b. Its upper end is set by the negative ε₁, and just beyond it ε is −1.8 + 1.9i along b.", "The remaining notes are on the crystal's structure and ground state.", "The crystal's relaxation began in space group Ima2 with 8 atoms in the primitive cell, and ended within 0.03 Å of the higher symmetry of space group Imma."]}, "run_times": {"this_property": ["r²SCAN single point with independent-particle optics (8 atoms, 8×8×8 k-mesh, 80 bands, k·p interpolation between the k-points): 3.5 min on 4 vCPUs (Intel Xeon)."]}}